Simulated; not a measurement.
{"formula": "CdCr2O4", "space_group": "Fd-3m", "property": "the optical frequencies, with the atoms that move in each", "method": {"name": "lattice dynamics at Γ, starting from the crystal as relaxed in RPBE", "program": "our DFT code", "run_in": "RPBE", "as_run": ["Our DFT code calculated the vibrations at Γ by perturbation theory in RPBE, for the relaxed crystal, in its magnetic order and averaged over that order's domains."], "in_general": "The harmonic frequencies at the zone centre of the primitive cell are calculated in the ground state's own method and magnetic order, for a metal or an insulator. They leave out the longitudinal shift, anharmonicity and the rest of the zone, so they can't show that a crystal is stable. Against 15 or more crystals' measurements, r²SCAN's and HSE06's highest frequency was typically 2 or 3% off, more if soft. Our DFT code gives the force constants, or VASP the forces on displaced atoms, from which our own scripts take them. The scripts impose the crystal's symmetry and the acoustic sum rule, and find the modes."}, "notes": ["Our DFT code calculated the vibrations at Γ by perturbation theory in RPBE, for the relaxed crystal, in its magnetic order and averaged over that order's domains."], "values": {"lowest_optical_vibration_at_Γ_in_cm⁻¹": 122, "highest_vibration_at_Γ_without_the_longitudinal_shift_in_cm⁻¹": 626}, "structure": {"origin_choice": 2, "cell": {"a": 8.761}, "sites": [["Cd", "8a", 0.125, 0.125, 0.125], ["Cr", "16d", 0.5, 0.5, 0.5], ["O", "32e", 0.2689, 0.2689, 0.2689]], "relaxed_in": "RPBE", "starting_structure": "a measured one from the Crystallography Open Database"}, "notes_on_the_results": {"notes": ["Optical vibrations at Γ in cm⁻¹, each with the element that has the largest share of its kinetic energy: 122 (×3, 97% Cd), 134 (×3, 51% Cd), 192 (×3, 77% Cr), 261 (×2, 100% Cr), 319 (×3, 82% Cr), 360 (×3, 100% O), 366 (×3, 77% O), 396 (×2, 100% O), 403 (98% Cr), 407 (×3, 67% O), 411 (×2, 100% O), 441 (×3, 98% O), 536 (×3, 99% O), 539 (×3, 84% O), 598 (98% O), 626 (100% O). In a polar crystal these are the transverse frequencies.", "Each element's frequency in cm⁻¹, if one of its atoms moved in every primitive cell, all in step, with the other atoms held, as a root mean square over sites and directions: Cd 145, Cr 295 and O 440. The root mean square of all the frequencies at Γ, with the three acoustic ones as zero, is 372 cm⁻¹."]}, "run_times": {"this_calculation": ["Our DFT code, RPBE DFPT Γ-point phonons with their ground state (28 atoms, 75 k-points, spin-polarised): 30 min on 16 vCPUs (Intel Xeon)."]}}